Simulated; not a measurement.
{"formula": "Cs2Na2IrO4", "space_group": "C2/m", "property": "phonon spectrum", "method": {"name": "harmonic phonons by finite displacements in r²SCAN", "program": "The DFT code for the forces and phonopy 4.13 for the interpolation, with our own scripts for the force constants and sums", "known_error": "In our tests of r²SCAN on magnetic insulators, mostly with a U, the highest optical frequency at Γ, without any longitudinal shift, was typically 1% from the measured one and at worst 35% (17 crystals), and the entropy, which lacks the spins' part, up to 22% too low (4)."}, "notes": ["The force constants are from frozen waves at 8 distinct wavevectors, on a superlattice that is at least 11 Å across.", "Its magnetic state has less symmetry than its space group, as has any distortion that comes with it, which can split modes, and where it makes two kinds of one named point, the softer is listed.", "The LO–TO splitting is from Born charges and ε∞ found by perturbation theory with PBEsol+U, on the crystal as relaxed in PBEsol+U, with a U of 2.5 eV on Ir, so the longitudinal modes and the highest frequency are less sure than the rest.", "The sums over the modes are given whether or not the crystal survives to each temperature, and leave out anharmonicity, thermal expansion and the spins' part.", "An instability between the calculated wavevectors could be missed, as could a weak one to a uniform strain.", "The Debye temperature is that of a Debye spectrum with the same mean frequency, and can lie far from the usual one, which rests on the sound waves.", "Wavevectors q are in the reciprocal axes of the conventional cell.", "The values leave out spin–orbit coupling.", "The remaining notes are on the crystal's structure and ground state.", "With spin–orbit coupling a gap in r²SCAN is usually too narrow, so it needn't be nearer the real one than the gap without.", "The magnetic orders were compared without spin–orbit coupling, which is strong on Ir, and can change which is lowest.", "r²SCAN can choose the wrong magnetic order, or give one to a crystal that really has none."], "caution": "Some of these results are doubtful; see the notes after them.", "structure": {"cell": {"a": 11.974, "b": 5.915, "c": 9.6, "beta": 104.26}, "sites": [["Cs", "4i", 0.1636, 0, 0.3628], ["Cs", "4i", 0.1734, 0, 0.7432], ["Na", "4i", 0.2839, 0, 0.0749], ["Na", "4i", 0.4757, 0, 0.8439], ["Ir", "2a", 0, 0, 0], ["Ir", "2d", 0, 0.5, 0.5], ["O", "4i", 0.3759, 0, 0.5932], ["O", "4i", 0.3947, 0, 0.3128], ["O", "8j", 0.1166, 0.2289, 0.0293]], "relaxed_in": "r²SCAN", "starting_structure": "a calculated one from the Materials Project"}, "values": {"has_imaginary_modes": false, "highest_frequency_cm-1": 718, "optical_frequencies_at_gamma_cm-1": [37, 45, 55, 62, 63, 68, 70, 74, 75, 84, 86, 92, 101, 104, 107, 116, 126, 129, 142, 143, 156, 173, 175, 178, 179, 192, 195, 197, 203, 203, 206, 234, 241, 247, 250, 250, 270, 338, 345, 360, 371, 399, 424, 567, 574, 588, 604, 604, 619, 700, 718], "frequencies_at_zone_boundary_cm-1": {"q = (0, 0, 1/2)": [16, 25, 32, 36, 56, 61, 63, 68, 69, 71, 72, 72, 84, 84, 86, 98, 101, 115, 119, 130, 136, 144, 151, 154, 155, 174, 178, 182, 191, 197, 198, 199, 204, 208, 236, 239, 249, 251, 252, 316, 339, 345, 361, 375, 400, 424, 569, 574, 586, 604, 622, 640, 701, 718], "q = (1, 0, 0)": [22, 44, 45, 46, 52, 57, 58, 60, 63, 69, 71, 86, 88, 93, 95, 96, 98, 102, 115, 123, 127, 140, 154, 156, 163, 165, 177, 178, 181, 191, 207, 210, 218, 223, 228, 242, 243, 250, 251, 254, 339, 348, 371, 374, 402, 435, 580, 587, 594, 600, 603, 689, 701, 717], "q = (1, 0, 1/2)": [31, 34, 51, 53, 55, 56, 56, 62, 72, 73, 75, 80, 87, 88, 90, 95, 97, 104, 113, 129, 129, 146, 147, 148, 161, 172, 173, 174, 186, 191, 203, 210, 219, 222, 228, 242, 244, 245, 252, 259, 340, 348, 371, 375, 403, 429, 586, 587, 591, 603, 614, 678, 702, 715], "q = (1/2, 1/2, 0)": [40, 42, 51, 51, 56, 61, 61, 67, 68, 71, 77, 88, 88, 92, 96, 98, 103, 107, 125, 142, 143, 147, 154, 156, 163, 180, 181, 185, 203, 204, 208, 212, 219, 225, 229, 245, 246, 251, 256, 279, 342, 359, 370, 377, 403, 403, 575, 583, 583, 586, 636, 653, 697, 705], "q = (1/2, 1/2, 1/2)": [41, 50, 50, 56, 56, 62, 63, 68, 74, 75, 81, 83, 83, 91, 94, 104, 105, 111, 113, 130, 146, 150, 153, 154, 166, 177, 180, 194, 197, 204, 209, 218, 224, 228, 230, 242, 245, 248, 260, 276, 341, 358, 363, 385, 401, 403, 575, 576, 583, 587, 634, 658, 696, 705]}, "dispersion_cm-1": {"(ζ, 0, 0)": {"ζ = 0": [0, 0, 0, 37, 45, 55, 62, 65, 69, 70, 74, 77, 84, 86, 96, 101, 107, 113, 116, 126, 129, 142, 143, 157, 173, 175, 178, 181, 192, 195, 197, 203, 203, 206, 234, 241, 247, 250, 257, 271, 345, 345, 369, 379, 399, 424, 574, 581, 588, 604, 606, 679, 700, 718], "ζ = 1/2*": [13, 29, 40, 45, 55, 57, 59, 62, 67, 69, 70, 77, 82, 90, 93, 100, 106, 107, 110, 127, 131, 141, 149, 153, 168, 169, 178, 178, 183, 192, 204, 207, 209, 219, 231, 237, 244, 252, 254, 267, 343, 347, 370, 375, 401, 430, 577, 580, 596, 601, 604, 682, 701, 718], "ζ = 1": [22, 44, 45, 46, 52, 57, 58, 60, 63, 69, 71, 86, 88, 93, 95, 96, 98, 102, 115, 123, 127, 140, 154, 156, 163, 165, 177, 178, 181, 191, 207, 210, 218, 223, 228, 242, 243, 250, 251, 254, 339, 348, 371, 374, 402, 435, 580, 587, 594, 600, 603, 689, 701, 717]}, "(0, ζ, 0)": {"ζ = 0": [0, 0, 0, 37, 45, 55, 62, 63, 69, 71, 74, 75, 86, 92, 100, 101, 104, 107, 116, 126, 129, 142, 145, 156, 173, 175, 179, 180, 192, 197, 202, 203, 203, 206, 234, 241, 247, 250, 270, 277, 338, 356, 360, 371, 399, 424, 567, 588, 604, 604, 617, 620, 700, 718], "ζ = 1/2*": [26, 37, 45, 56, 58, 60, 65, 68, 69, 73, 80, 83, 94, 95, 96, 99, 102, 103, 124, 136, 139, 147, 152, 158, 173, 177, 183, 188, 197, 207, 208, 212, 216, 224, 230, 242, 250, 252, 255, 281, 340, 359, 370, 377, 403, 405, 574, 579, 585, 587, 641, 648, 697, 707], "ζ = 1": [22, 44, 45, 46, 52, 57, 58, 60, 63, 69, 71, 86, 88, 93, 95, 96, 98, 102, 115, 123, 127, 140, 154, 156, 163, 165, 177, 178, 181, 191, 207, 210, 218, 223, 228, 242, 243, 250, 251, 254, 339, 348, 371, 374, 402, 435, 580, 587, 594, 600, 603, 689, 701, 717]}, "(0, 0, ζ)": {"ζ = 0": [0, 0, 0, 37, 45, 55, 62, 64, 69, 70, 74, 82, 84, 86, 94, 101, 104, 111, 116, 126, 129, 142, 143, 163, 173, 175, 178, 182, 192, 195, 197, 203, 203, 206, 234, 241, 247, 250, 250, 314, 338, 345, 362, 375, 399, 424, 567, 575, 588, 604, 619, 638, 700, 718], "ζ = 1/4*": [9, 18, 32, 36, 44, 57, 58, 68, 70, 70, 73, 84, 84, 85, 90, 96, 103, 114, 117, 129, 131, 141, 147, 159, 164, 176, 179, 181, 192, 196, 197, 201, 204, 207, 235, 240, 248, 251, 251, 315, 339, 345, 362, 375, 400, 424, 568, 574, 587, 604, 620, 639, 701, 718], "ζ = 1/2": [16, 25, 32, 36, 56, 61, 63, 68, 69, 71, 72, 72, 84, 84, 86, 98, 101, 115, 119, 130, 136, 144, 151, 154, 155, 174, 178, 182, 191, 197, 198, 199, 204, 208, 236, 239, 249, 251, 252, 316, 339, 345, 361, 375, 400, 424, 569, 574, 586, 604, 622, 640, 701, 718]}}, "density_of_states": {"bin_width_cm-1": 40, "percent_of_modes": [3, 18, 14, 10, 10, 11, 8, 1, 3, 4, 3, 0, 0, 0, 7, 2, 2, 4]}, "mean_frequency_cm-1": 238, "mean_frequency_by_element_cm-1": {"Cs": 72, "Na": 196, "Ir": 147, "O": 365}, "debye_temperature_of_the_mean_frequency_K": 457, "widest_gap_cm-1": 132, "branch_groups": [{"branches": 40, "range_cm-1": [0, 316], "kinetic_energy_percent": {"Cs": 30, "Na": 30, "O": 27, "Ir": 13}}, {"branches": 4, "range_cm-1": [338, 385], "kinetic_energy_percent": {"O": 91}}, {"branches": 2, "range_cm-1": [399, 435], "kinetic_energy_percent": {"O": 98}}, {"branches": 6, "range_cm-1": [567, 689], "kinetic_energy_percent": {"O": 92}}, {"branches": 2, "range_cm-1": [696, 718], "kinetic_energy_percent": {"O": 100}}], "zero_point_energy_meV_per_atom": 44.3, "vibrational_free_energy_meV_per_atom": {"50 K": 43, "100 K": 39, "200 K": 21, "298 K": -7, "600 K": -133, "1000 K": -358}, "vibrational_entropy_J_per_K_mol_atoms": {"50 K": 4.6, "100 K": 11.9, "200 K": 23.3, "298 K": 31.4, "600 K": 47.4, "1000 K": 59.8}, "isochoric_heat_capacity_J_per_K_mol_atoms": {"50 K": 7.4, "100 K": 13.5, "200 K": 19.1, "298 K": 21.6, "600 K": 23.9, "1000 K": 24.6}, "isochoric_specific_heat_at_298_K_J_per_g_K": 0.342, "mean_on_site_force_constant_N_per_m": {"Cs": 47, "Na": 56, "Ir": 500, "O": 164}, "rms_displacement_along_one_axis_at_298_K_Å": null, "rms_displacement_along_one_axis_at_0_K_Å": null, "rms_displacement_by_axis_at_298_K_Å": null}, "ground_state": {"method": "r²SCAN", "program": "dft", "energy_above_hull_meV_per_atom": 4, "magnetic_order": "antiferromagnetic"}, "notes_on_the_results": {"notes": ["No mode is imaginary at the wavevectors that were calculated. Between them the interpolation dips to 6i cm⁻¹ in a few modes, which is probably its own error.", "The optical frequencies at Γ are without the shift of the longitudinal modes, which takes none above the highest.", "The zone's boundary is listed only where a wave doubles the cell. The softest mode there has 49% of its kinetic energy on Cs, 25% on Ir, 14% on O and 11% on Na, and moves the atoms mostly along b.", "The displacements are unsettled and may be far off, and the sums at 50 to 200 K are less sure than the rest, since they rest on the longest waves, which the interpolation makes too soft.", "The forces are those of its calculated antiferromagnetic order at 0 K.", "The dispersion's lines are in the reciprocal axes of the conventional cell, and run from Γ up to the wave that doubles the primitive cell. A point with * is interpolated, which is least sure for the lowest branches, and can make a real mode imaginary. At ζ = 0 the longitudinal modes have their shift for that direction. The moments make some equivalent directions unlike. Each line is only one of those, and its indices don't say which. Here the interpolation may well make the lowest modes too soft.", "The remaining notes are on the crystal's structure and ground state.", "The ground state's band edges weren't searched for again with spin–orbit coupling, so its gap with that may be too wide.", "Without a U, the gap in r²SCAN of a compound with moments on an open d shell can be several times too narrow."]}, "run_times": {"this_property": ["r²SCAN single point, 265 runs (spin-polarised): from 43 s (36 atoms, 96 k-points) to 4.3 min (72 atoms, 48 k-points) on 16 vCPUs, summing to 8.3 h.", "PBEsol+U single point, 4 runs (36 atoms, spin-polarised): from 11 s (18 k-points) to 41 s (96 k-points) on 16 vCPUs (AMD EPYC), summing to 99 s.", "PBEsol+U search for the lowest filling of the orbitals (36 atoms, 8 k-points, spin-polarised, light settings): 35 s on 4 vCPUs (AMD EPYC).", "PBEsol+U relaxation (36 atoms, 36 k-points, spin-polarised, 9 steps): 68 s on 16 vCPUs (AMD EPYC).", "PBEsol+U single point with band energies, 2 runs (36 atoms, 72 k-points, spin-polarised): 32 s (bands at 7 k-points) and 1.9 min (bands at 147 k-points) on 16 vCPUs (AMD EPYC).", "PBEsol+U DFPT permittivity and Born charges with their ground state (36 atoms, 72 k-points, further k-points of its own for the field's response, spin-polarised): 5.0 min on 16 vCPUs (AMD EPYC).", "phonopy, phonon spectrum and thermal properties from given force constants (18 atoms): 7 s on 4 vCPUs (AMD EPYC).", "phonopy, phonon density of states from given force constants (18 atoms): 3 s on 4 vCPUs (AMD EPYC).", "phonopy, phonon dispersion from given force constants (18 atoms): 1 s on 4 vCPUs (AMD EPYC).", "Together these used 135 vCPU-hours."]}}